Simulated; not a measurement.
{"formula": "Ba2SrCa", "space_group": "Cmmm", "property": "Bader charges", "method": {"name": "r²SCAN, with Bader's analysis of the density", "program": "our DFT code", "known_error": "In our tests on over 100 crystals, our DFT code's and VASP's mean charges of an element differed by 0.01 e in the median, and by about 0.3 e at most, in perchlorates, where our DFT code's match a calculation with all the electrons."}, "notes": ["A Bader charge is not an oxidation state: in a salt it's usually smaller, and in an alloy it also counts how the atoms share the space.", "Our own script averages the atoms' charges, and gives any maximum of the density on a bond between two like atoms of a non-metal or metalloid to those atoms.", "Electrons between the atoms, as in an electride, count as an atom's unless the density has a maximum there."], "caution": "The crystal's structure or ground state is in some doubt; see the notes after the results.", "structure": {"cell": {"a": 5.2, "b": 6.537, "c": 13.479}, "sites": [["Ba", "4k", 0, 0, 0.2595], ["Sr", "2b", 0.5, 0, 0], ["Ca", "2c", 0.5, 0, 0.5]], "relaxed_in": "r²SCAN", "starting_structure": "a calculated one from the Alexandria database"}, "values": {"mean_charges_e": {"Ba": 0.36, "Sr": -0.25, "Ca": -0.47}, "mean_basin_volumes_Å3": {"Ba": 52.2, "Sr": 63.5, "Ca": 61.2}}, "ground_state": {"method": "r²SCAN", "program": "our DFT code", "energy_above_hull_meV_per_atom": 25, "magnetic_order": "antiferromagnetic"}, "notes_on_the_results": {"notes": ["The remaining notes are on the crystal's structure and ground state.", "Only some starts reach its moments, and DFT often gives such a metal moments that the real one lacks, so this one's may not be real."]}, "run_times": {"this_property": ["Our DFT code, r²SCAN single point with Bader charges (8 atoms, 200 k-points, spin-polarised): 5.1 min on 16 vCPUs (Intel Xeon)."]}}